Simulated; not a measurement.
{"formula": "Mg2GeBi", "space_group": "R3m", "property": "electric field gradients and quadrupole couplings", "method": {"name": "r²SCAN+rVV10", "program": "dft", "known_error": "In our tests on 74 crystals, 83 quadrupole couplings of various elements lay typically 10% from the measured ones, and within 25% four times in five, though small ones can be far off."}, "notes": ["The gradients are for atoms at rest. Vzz is the tensor's principal value of largest size. A coupling is the size of eQVzz/h, for the isotope's tabulated quadrupole moment Q (Stone, IAEA, INDC(NDS)-0833, 2021, and for Bi arXiv:2503.19488). A site's number counts its element's sites in the structure's order. The gradients are calculated with harder PAW data than usual, which can change the gradients at elements other than Bi by about a tenth.", "Spin–orbit coupling is left out, which can move the gradients at and beside Bi. In our tests it moved some heavy elements' by next to nothing, and Bi's in Bi₂Se₃ by over half."], "caution": "Some of these results are doubtful; see the notes after them.", "values": {"sites": {"Mg1": {"Vzz_1e21_V_per_m2": 0.06, "asymmetry": 0.0, "isotope": "25Mg", "quadrupole_coupling_size_MHz": 0.278, "highest_NQR_line_MHz": 0.084}, "Mg2": {"Vzz_1e21_V_per_m2": 0.35, "asymmetry": 0.0, "isotope": "25Mg", "quadrupole_coupling_size_MHz": 1.71, "highest_NQR_line_MHz": 0.512}, "Ge": {"Vzz_1e21_V_per_m2": 12.7, "asymmetry": 0.0, "isotope": "73Ge", "quadrupole_coupling_size_MHz": 60.2, "highest_NQR_line_MHz": 10.0}, "Bi": {"Vzz_1e21_V_per_m2": 28.6, "asymmetry": 0.0, "Vzz_axis": "along c (towards a neighbouring Ge)", "isotope": "209Bi", "quadrupole_coupling_size_MHz": 292, "highest_NQR_line_MHz": 48.6}}}, "structure": {"cell": {"a": 4.388, "c": 17.469}, "sites": [["Mg", "3a", 0, 0, 0], ["Mg", "3a", 0, 0, 0.2021], ["Ge", "3a", 0, 0, 0.5974], ["Bi", "3a", 0, 0, 0.4358]], "relaxed_in": "r²SCAN+rVV10", "starting_structure": "a calculated one from the Alexandria database"}, "ground_state": {"method": "r²SCAN+rVV10", "program": "dft", "energy_above_hull_meV_per_atom": 95, "magnetic_order": "none"}, "notes_on_the_results": {"notes": ["By Löwdin's projections, Bi's p orbital along the axis of Vzz holds 1.13 electrons, and the two across it 1.44 each on average. These counts move charge from anions to cations, so they compare only between sites with like neighbours, and to about 0.03 electron. In our tests such counts followed large changes of a gradient, but not always those of about 10%.", "At Mg1, Mg2 and Ge, a coarser mesh of k-points may change the gradient by up to a quarter, or by 0.04 × 10²¹ V/m² where it is small."]}, "run_times": {"this_property": ["r²SCAN+rVV10 single point with electric field gradients, 2 runs (4 atoms, 800 eV cutoff): 54 s (5,324 k-points) and 2.1 min (12,800 k-points) on 16 vCPUs (Intel Xeon).", "r²SCAN+rVV10 single point (4 atoms, 2,560 k-points): 19 s on 4 vCPUs (AMD EPYC).", "Together these used 49 vCPU-minutes."]}}